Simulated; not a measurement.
{"material": "amorphous SiO₂/largely crystalline HfO₂ with an oxide layer of 75% Al and 25% Li", "family": "dipole layers between amorphous silica and largely crystalline hafnia", "design": {"dopant": "Al", "codopant": "Li", "share": 25}, "added_cations_1e14_per_cm2": {"Al": 5.44, "Li": 1.81}, "method": "Learned potentials made this structure. NEP89 quenched the two films, and PET-MAD relaxed them, and then, with every mass set to 25 u, melted the middle of the stack at 5000 K, held it at 3200 K for 4.5 ps, cooled it to 1400 K in 9 ps and then to 100 K, and relaxed it. r²SCAN at 500 eV (PAW, Γ point, dipole correction) then relaxed it for up to 12 steps, towards 0.12 eV/Å. Atoms tagged 0 stayed where the potentials put them, and those tagged 2 moved as one body. The undoped stacks' and crystalline oxides' values were calculated beforehand in the DFT code, with the same PAW files. A threshold shift is the vacuum step of a blank, which is the same stack with a layer of HfO₂, less this stack's.", "check_against_measurements": "This method missed its check: for six elements, differences between mean shifts were 0.32 V off, where 0.25 was allowed and predicting no change gives 0.44. That supports a large change's direction, and not its size. The other quantities are unchecked. Measured with Al alone, in other stacks: +40 mV for each 10¹⁴/cm² (Suarez-Segovia et al., IEEE Electron Device Letters), and +0.12 V for 0.56 nm of its oxide (Zheng et al., IEEE Transactions on Electron Devices, 2022). No measured shift was compared for Li.", "limits": "There is no silicon channel, gate metal or fixed charge, and the layer was put at the interface by hand. The potentials have no explicit long-range electrostatics. PET-MAD's energies favour large dipoles more than r²SCAN's do, so it probably exaggerates differences between layers. The slab's free faces can set its gap. The melt's height is fixed by an assumed volume for each oxide, which the added thickness mostly repeats.", "note": "This is one small glass. Its step scatters from glass to glass by 0.6 to 1.2 V, depending on the layer, so only the mean of many is a prediction. A state's shares are as the DFT code divides it among the atoms, and another division would give other shares.", "zero_of_the_shifts": "The blank only adds HfO₂ to HfO₂, which should shift nothing, yet its vacuum step lies 0.26 ± 0.05 V from that of the stack with no layer, for an unknown cause. So the zero of these shifts is unsure by about that much, and those from the blank were mostly more negative than the measured ones.", "threshold_shift_of_all_cells_V": {"mean": -0.305, "standard_error": 0.081, "cells": 128, "mean_from_the_stack_with_no_layer": -0.041}, "r2SCAN": {"vacuum_step_hafnia_less_silica_eV": -1.109, "slab_gap_eV": 4.168, "highest_filled_state_shares": {"O": 0.95, "Si": 0.0, "Hf": 0.04, "Li": 0.0, "Al": 0.01}, "lowest_empty_state_shares": {"O": 0.39, "Si": 0.0, "Hf": 0.61, "Li": 0.0, "Al": 0.0}, "threshold_shift_V": -0.26, "largest_force_left_eV_per_angstrom": 0.112, "dopants": {"Al": {"effective_coordination_number": 4.19, "oxygen_bond_angstrom": 1.791, "share_of_its_oxygens_on_Si": 0.48, "share_of_its_oxygens_on_Hf": 0.52}, "Li": {"effective_coordination_number": 3.36, "oxygen_bond_angstrom": 1.987, "share_of_its_oxygens_on_Si": 0.57, "share_of_its_oxygens_on_Hf": 0.57}}, "Si_O_Si_bridges": 41, "oxygens_on_one_Si": 14, "O_O_bonds": 0}, "structure_from_the_learned_potentials": {"cell_angstrom": [10.5, 10.5, 28.0], "elements": "O O Si O O O O Si Si O O Si O O O Si O O Si Si Si O O Si O O O Si O O Si Si O O O O O Si Si O O O Si Si O O Si O O Si O O O O O O O O O Si O Si Si O O O O Si Si O O Si Hf O O O Hf Hf O O O Hf O Hf O Hf Hf O O Hf Hf O O O O Hf O O O O Hf Hf O Hf Hf O O O O O O O O O Hf Hf Hf Hf O O O O O Hf O O Hf O O O O Hf O O O Hf Hf O O O Hf O O O O Li O O O O Al O O Al Al Al Li O O Al O Al", "tags": "100010111010110001101101111100110011101101010001000101011110010100001000112212121111212222222122211212122112112211121222122111111112122211221221111111111111111111", "positions_angstrom": [[9.599, 2.504, 10.732], [0.514, 7.755, 7.984], [7.578, 5.099, 6.022], [5.448, 2.96, 7.376], [1.399, 7.973, 11.905], [6.96, 9.418, 5.805], [9.052, 8.029, 16.567], [0.932, 4.106, 13.045], [2.715, 0.502, 9.454], [1.35, 4.02, 5.438], [9.459, 8.93, 13.556], [0.034, 3.964, 6.422], [1.421, 1.413, 9.833], [4.487, 1.992, 11.811], [3.249, 5.728, 5.668], [6.077, 6.374, 8.276], [7.47, 6.648, 5.449], [9.485, 6.435, 9.362], [0.526, 1.809, 11.133], [3.808, 7.034, 6.432], [5.3, 3.254, 11.156], [6.694, 6.573, 9.814], [5.039, 7.69, 5.604], [8.946, 2.554, 14.247], [1.342, 2.892, 12.035], [7.768, 0.599, 10.623], [8.433, 7.4, 11.596], [5.794, 7.315, 14.945], [6.71, 7.757, 7.709], [0.316, 5.029, 7.614], [8.025, 10.5, 9.155], [4.071, 0.427, 12.116], [4.504, 6.445, 7.806], [2.979, 3.756, 7.509], [0.314, 0.448, 11.979], [2.93, 0.093, 13.259], [10.117, 3.686, 13.892], [4.164, 3.02, 8.333], [8.283, 7.337, 9.98], [8.264, 1.976, 12.871], [4.05, 3.232, 5.185], [1.643, 6.165, 9.811], [5.555, 2.891, 5.77], [8.551, 7.609, 13.194], [9.461, 0.794, 8.616], [3.743, 1.508, 8.742], [9.966, 0.881, 7.087], [8.269, 8.89, 9.397], [0.534, 10.145, 6.774], [2.902, 4.169, 5.918], [2.411, 9.718, 8.514], [6.925, 7.869, 13.669], [6.595, 4.036, 5.258], [5.425, 10.146, 12.465], [0.008, 2.388, 6.81], [4.663, 3.843, 14.632], [2.827, 0.07, 17.101], [0.694, 5.454, 12.181], [3.4, 10.345, 10.755], [0.559, 6.25, 8.625], [9.084, 4.483, 5.857], [8.128, 2.044, 11.28], [1.488, 8.949, 7.428], [4.604, 3.742, 9.728], [8.576, 0.774, 6.277], [6.12, 1.372, 5.595], [6.996, 5.216, 7.558], [7.029, 0.372, 6.531], [1.776, 6.445, 11.46], [2.605, 8.134, 6.542], [6.599, 0.377, 8.156], [6.583, 7.89, 6.085], [1.474, 1.819, 17.404], [3.202, 4.353, 16.948], [6.498, 5.618, 22.806], [1.579, 0.37, 21.0], [4.052, 0.28, 18.734], [2.69, 9.117, 21.282], [7.701, 3.125, 15.088], [9.355, 3.869, 20.802], [5.241, 4.528, 12.113], [1.582, 5.612, 17.567], [2.968, 9.043, 19.229], [9.528, 3.93, 18.615], [4.055, 2.12, 22.771], [9.35, 9.973, 15.537], [0.103, 0.367, 22.388], [4.109, 0.371, 20.806], [9.304, 2.12, 22.762], [2.692, 2.12, 21.291], [7.94, 5.618, 21.279], [9.302, 5.623, 22.758], [6.499, 9.113, 22.807], [5.282, 9.125, 18.019], [1.246, 2.118, 22.815], [5.354, 0.365, 22.392], [4.106, 3.867, 20.807], [0.687, 6.506, 16.072], [0.956, 9.349, 15.102], [6.825, 3.866, 21.0], [4.271, 7.489, 18.662], [5.353, 7.365, 22.385], [6.466, 6.626, 16.204], [5.353, 3.866, 22.392], [7.941, 2.117, 21.284], [7.999, 5.599, 19.128], [5.473, 5.826, 18.58], [1.576, 3.868, 21.001], [8.124, 0.255, 17.082], [4.688, 6.526, 14.152], [9.353, 7.367, 20.795], [6.826, 0.367, 20.997], [0.115, 5.605, 18.971], [3.006, 7.332, 17.125], [6.223, 10.448, 16.6], [0.101, 3.868, 22.39], [1.111, 9.537, 13.059], [2.69, 5.62, 21.285], [1.245, 5.621, 22.809], [9.357, 0.372, 20.8], [0.614, 8.066, 18.406], [4.104, 7.366, 20.801], [6.498, 2.114, 22.811], [1.65, 8.868, 16.968], [8.148, 2.254, 19.15], [0.654, 3.784, 17.247], [9.2, 0.57, 18.738], [2.999, 2.152, 18.9], [5.365, 1.351, 15.476], [2.266, 2.15, 15.606], [5.598, 1.202, 18.08], [0.101, 7.368, 22.382], [8.428, 9.109, 19.193], [1.572, 7.368, 20.99], [4.056, 9.116, 22.757], [7.94, 9.117, 21.277], [4.404, 4.084, 18.543], [8.709, 5.251, 16.91], [6.824, 7.367, 20.99], [1.247, 9.115, 22.807], [9.313, 7.355, 18.625], [9.305, 9.119, 22.752], [4.054, 5.621, 22.762], [3.012, 5.582, 19.165], [3.268, 6.066, 11.908], [5.067, 6.155, 11.121], [9.759, 1.341, 14.957], [5.993, 3.874, 17.157], [7.47, 10.255, 14.812], [0.213, 0.082, 17.3], [6.272, 9.578, 13.798], [6.875, 2.971, 10.842], [5.335, 8.899, 15.219], [9.449, 6.427, 15.762], [6.936, 5.428, 17.472], [4.068, 5.121, 13.311], [3.426, 0.749, 15.128], [0.093, 2.087, 18.898], [8.99, 6.38, 14.093], [3.073, 3.62, 15.323], [2.315, 4.452, 13.934], [6.007, 3.026, 15.518]]}, "structure_after_r2SCAN": {"cell_angstrom": [10.5, 10.5, 28.0], "elements": "O O Si O O O O Si Si O O Si O O O Si O O Si Si Si O O Si O O O Si O O Si Si O O O O O Si Si O O O Si Si O O Si O O Si O O O O O O O O O Si O Si Si O O O O Si Si O O Si Hf O O O Hf Hf O O O Hf O Hf O Hf Hf O O Hf Hf O O O O Hf O O O O Hf Hf O Hf Hf O O O O O O O O O Hf Hf Hf Hf O O O O O Hf O O Hf O O O O Hf O O O Hf Hf O O O Hf O O O O Li O O O O Al O O Al Al Al Li O O Al O Al", "tags": "100010111010110001101101111100110011101101010001000101011110010100001000112212121111212222222122211212122112112211121222122111111112122211221221111111111111111111", "positions_angstrom": [[9.585, 2.52, 10.678], [0.514, 7.755, 7.984], [7.578, 5.099, 6.022], [5.448, 2.96, 7.376], [1.477, 8.029, 11.85], [6.96, 9.418, 5.805], [9.004, 8.026, 16.467], [0.919, 4.175, 12.955], [2.692, 0.518, 9.436], [1.35, 4.02, 5.438], [9.522, 8.914, 13.514], [0.034, 3.964, 6.422], [1.393, 1.43, 9.776], [4.47, 2.065, 11.781], [3.249, 5.728, 5.668], [6.077, 6.374, 8.276], [7.47, 6.648, 5.449], [9.485, 6.421, 9.332], [0.517, 1.844, 11.086], [3.808, 7.034, 6.432], [5.315, 3.3, 11.115], [6.708, 6.578, 9.804], [5.039, 7.69, 5.604], [8.935, 2.606, 14.168], [1.332, 2.96, 11.943], [7.78, 0.589, 10.608], [8.479, 7.449, 11.529], [5.804, 7.388, 14.806], [6.71, 7.757, 7.709], [0.316, 5.029, 7.614], [8.029, 10.499, 9.138], [4.07, 0.5, 12.082], [4.504, 6.445, 7.806], [2.979, 3.756, 7.509], [0.334, 0.492, 11.956], [2.951, 0.175, 13.242], [10.101, 3.734, 13.789], [4.164, 3.02, 8.333], [8.295, 7.344, 9.932], [8.242, 2.003, 12.813], [4.05, 3.232, 5.185], [1.671, 6.196, 9.77], [5.555, 2.891, 5.77], [8.56, 7.637, 13.124], [9.461, 0.794, 8.616], [3.743, 1.508, 8.742], [9.966, 0.881, 7.087], [8.285, 8.892, 9.342], [0.534, 10.145, 6.774], [2.902, 4.169, 5.918], [2.411, 9.718, 8.514], [6.93, 7.939, 13.536], [6.595, 4.036, 5.258], [5.435, 10.217, 12.371], [0.008, 2.388, 6.81], [4.64, 3.938, 14.569], [2.939, 0.373, 16.974], [0.684, 5.527, 12.096], [3.36, 10.391, 10.754], [0.559, 6.25, 8.625], [9.084, 4.483, 5.857], [8.119, 2.057, 11.225], [1.488, 8.949, 7.428], [4.599, 3.776, 9.701], [8.576, 0.774, 6.277], [6.12, 1.372, 5.595], [6.996, 5.216, 7.558], [7.029, 0.372, 6.531], [1.812, 6.49, 11.406], [2.605, 8.134, 6.542], [6.599, 0.377, 8.156], [6.583, 7.89, 6.085], [1.501, 2.038, 17.33], [3.16, 4.626, 16.82], [6.498, 5.876, 22.668], [1.579, 0.628, 20.862], [4.144, 0.507, 18.605], [2.69, 9.374, 21.144], [7.684, 3.169, 15.004], [9.356, 4.126, 20.663], [5.301, 4.578, 12.067], [1.515, 5.922, 17.416], [2.929, 9.297, 19.042], [9.538, 4.107, 18.461], [4.056, 2.378, 22.632], [9.386, 10.027, 15.44], [0.104, 0.624, 22.249], [4.109, 0.628, 20.668], [9.305, 2.377, 22.623], [2.693, 2.377, 21.153], [7.94, 5.875, 21.14], [9.303, 5.88, 22.619], [6.5, 9.37, 22.668], [5.291, 9.28, 17.894], [1.247, 2.376, 22.676], [5.355, 0.622, 22.253], [4.107, 4.124, 20.669], [0.605, 6.396, 15.786], [1.015, 9.463, 15.055], [6.826, 4.123, 20.861], [4.252, 7.671, 18.527], [5.354, 7.622, 22.246], [6.512, 6.694, 16.037], [5.354, 4.123, 22.254], [7.942, 2.374, 21.146], [7.972, 5.912, 18.948], [5.453, 6.038, 18.421], [1.577, 4.125, 20.862], [8.18, 0.351, 16.941], [4.686, 6.611, 14.018], [9.354, 7.624, 20.657], [6.826, 0.624, 20.858], [0.046, 5.807, 18.83], [3.036, 7.554, 16.936], [6.271, 10.536, 16.465], [0.102, 4.125, 22.251], [1.166, 9.581, 13.009], [2.69, 5.877, 21.146], [1.246, 5.878, 22.67], [9.358, 0.629, 20.661], [0.692, 8.033, 18.089], [4.104, 7.623, 20.662], [6.499, 2.372, 22.672], [1.788, 9.175, 16.921], [8.149, 2.484, 18.996], [0.695, 3.969, 17.203], [9.199, 0.793, 18.603], [3.066, 2.399, 18.78], [5.389, 1.434, 15.36], [2.226, 2.349, 15.511], [5.732, 1.307, 17.956], [0.101, 7.625, 22.243], [8.473, 9.347, 19.069], [1.573, 7.626, 20.851], [4.056, 9.373, 22.618], [7.94, 9.374, 21.138], [4.332, 4.33, 18.409], [8.638, 5.158, 16.764], [6.824, 7.624, 20.851], [1.248, 9.372, 22.668], [9.305, 7.567, 18.508], [9.306, 9.376, 22.614], [4.055, 5.878, 22.624], [2.988, 5.858, 19.038], [3.304, 6.092, 11.818], [5.19, 6.265, 11.172], [9.768, 1.398, 14.871], [5.921, 4.002, 17.075], [7.522, 10.287, 14.688], [0.288, 0.228, 17.274], [6.299, 9.645, 13.687], [6.868, 2.97, 10.758], [5.359, 8.972, 15.099], [9.368, 6.386, 15.652], [6.916, 5.548, 17.358], [4.082, 5.172, 13.22], [3.442, 0.974, 15.041], [0.108, 2.271, 18.806], [8.887, 6.364, 13.993], [3.031, 3.816, 15.251], [2.313, 4.544, 13.805], [5.99, 3.124, 15.443]]}, "run_times": ["melt and quench of 2 cells with the learned potential PET-MAD, 64 runs (162 atoms): 2,732 to 5,122 s each on 4 vCPUs (AMD EPYC, Intel Xeon).", "r²SCAN relaxation, 128 runs (162 atoms): 128 to 1,038 s each on 16 vCPUs (AMD EPYC, Intel Xeon).", "HSE06 single point, 4 runs (162 atoms): 562 to 957 s each on 16 vCPUs (AMD EPYC, Intel Xeon)."]}